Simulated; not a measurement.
{"formula": "BaPr2ZnO5", "space_group": "I4/mcm", "property": "band gap", "method": {"name": "HSE06, without phonons or spin–orbit coupling", "program": "our DFT code"}, "notes": ["Real 4f levels can lie within the gap, and absorb light below it.", "Coordinates of k are in the reciprocal axes of the conventional cell.", "The remaining notes are on the crystal's structure and ground state.", "Pr is calculated as trivalent, with its 4f electrons held in the core, so their moment and levels are left out. Its PAW file is pslibrary's, regenerated with an added f projector that was set by agreement with VASP.", "Pr's filled 4f level can really lie above the anions' bands, and narrow the gap greatly. Pr₂O₃'s measured optical gap is 3.9 eV (quoted by Boust et al., arXiv:2110.00400), while in our test HSE06 gave 5.3 with Pr's 4f shell frozen."], "values": {"band_gap_eV": 4.48, "gap_type": "indirect", "valence_top_at": "Γ", "conduction_bottom_at": "zone-boundary point k = (0, 0, 1)", "least_direct_gap_eV": 4.71, "least_direct_gap_at": "zone-boundary point k = (0, 0, 1)"}, "structure": {"cell": {"a": 6.831, "c": 11.589}, "sites": [["Ba", "4a", 0, 0, 0.25], ["Pr", "8h", 0.1724, 0.6724, 0], ["Zn", "4b", 0, 0.5, 0.25], ["O", "4c", 0, 0, 0], ["O", "16l", 0.144, 0.644, 0.3677]], "relaxed_in": "r²SCAN", "starting_structure": "a calculated one from the Open Quantum Materials Database"}, "ground_state": {"method": "r²SCAN", "program": "our DFT code", "energy_above_hull_meV_per_atom": 0, "band_gap_eV": 3.45, "magnetic_order_without_4f_moments": "none"}, "notes_on_the_results": {"on_the_method": {"known_error": "In our tests on crystals other than halides to which it gave 4 to 6 eV, HSE06 missed 14 measured band gaps by 0.4 eV on average, nearly always too narrow, and 28 edges of absorption by as much, either way."}}, "run_times": {"this_property": ["Our DFT code, HSE06 single point with band energies (18 atoms, 3×3×3 k-mesh, bands at 5 k-points): 1.9 min on 16 vCPUs (AMD EPYC)."]}}